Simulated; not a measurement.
{"formula": "Pd4Au2Bi3", "space_group": "C2/m", "property": "plasma frequency and Fermi velocity", "method": {"name": "r²SCAN", "program": "The DFT code and BoltzTraP2 26.3.1", "known_error": "In our tests on 28 metals, its plasma frequencies missed the measured ones by 13% in the median and were mostly too high, most of all in the magnets Fe and FeSn, at 1.7 and 2.6 times the measured."}, "notes": ["BoltzTraP2 interpolated the bands from 2308 irreducible k-points. The sums over the Fermi surface are at 300 K, without spin–orbit coupling. The plasma frequency is Drude's, unscreened. All electrons are taken to have one mean free path λ, which isn't calculated. Correlations that make electrons heavier are left out."], "structure": {"cell": {"a": 9.756, "b": 3.725, "c": 10.035, "beta": 93.41}, "sites": [["Pd", "4i", 0.1342, 0, 0.4384], ["Pd", "4i", 0.3137, 0, 0.0878], ["Au", "4i", 0.3409, 0, 0.7805], ["Bi", "2a", 0, 0, 0], ["Bi", "4i", 0.4019, 0, 0.3531]], "relaxed_in": "r²SCAN", "starting_structure": "a calculated one from the Alexandria database"}, "values": {"plasma_frequency_eV": 3.94, "rms_fermi_velocity_1e5_m_per_s": 6.46, "resistivity_times_mean_free_path_1e-16_ohm_m2": 21.7, "lowest_plasma_frequency_eV": 3.45, "highest_plasma_frequency_eV": 4.22, "resistivity_times_mean_free_path_along_best_axis_1e-16_ohm_m2": 19.5, "resistivity_times_mean_free_path_along_worst_axis_1e-16_ohm_m2": 26.6}, "ground_state": {"method": "r²SCAN", "program": "dft", "energy_above_hull_meV_per_atom": 85, "magnetic_order": "none"}, "notes_on_the_results": {"notes": ["The plasma frequency is 4.22 eV along b, 4.12 at 11° from a and 3.45 at 11° from the normal to the ab plane, with a root mean square of 3.94. On their own k-mesh, these sums have 0.29 states per eV and atom at the Fermi level.", "The resistivity times λ is 19.5 × 10⁻¹⁶ Ω m² at 14° from a, 20.2 along b and 26.6 at 14° from the normal to the ab plane, with a harmonic mean of 21.7."]}, "run_times": {"this_property": ["r²SCAN single point with band energies, 9 runs (9 atoms, 288 k-points): from 10 s (bands at 128 k-points) to 28 s (bands at 947 k-points) on 16 vCPUs (AMD EPYC), summing to 3.0 min.", "BoltzTraP2, band interpolation and Boltzmann transport, 4 runs (9 atoms, 5 bands): from 4 s (128 irreducible k-points) to 27 s (2,308 irreducible k-points) on 4 vCPUs (AMD EPYC), summing to 44 s.", "Together these used 50 vCPU-minutes."]}}